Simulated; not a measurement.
{"formula": "MgZrTi", "space_group": "P4/nmm", "property": "electric field gradients and quadrupole couplings", "method": {"name": "r²SCAN", "program": "dft", "known_error": "In our tests on 74 crystals, 83 quadrupole couplings of various elements lay typically 10% from the measured ones, and within 25% four times in five, though small ones can be far off."}, "notes": ["The gradients are for atoms at rest. Vzz is the tensor's principal value of largest size. A coupling is the size of eQVzz/h, for the isotope's tabulated quadrupole moment Q (Stone, IAEA, INDC(NDS)-0833, 2021)."], "caution": "Some of these results are doubtful; see the notes after them.", "values": {"sites": {"Mg": {"Vzz_1e21_V_per_m2": -1.01, "asymmetry": 0.0, "isotope": "25Mg", "quadrupole_coupling_size_MHz": 4.86, "highest_NQR_line_MHz": 1.46}, "Zr": {"Vzz_1e21_V_per_m2": -3.12, "asymmetry": 0.0, "isotope": "91Zr", "quadrupole_coupling_size_MHz": 13.3, "highest_NQR_line_MHz": 3.98}, "Ti": {"Vzz_1e21_V_per_m2": 0.38, "asymmetry": 0.0, "Vzz_axis": "along c", "isotope": "49Ti", "quadrupole_coupling_size_MHz": 2.29, "highest_NQR_line_MHz": 0.491}}}, "structure": {"origin_choice": 2, "cell": {"a": 3.023, "c": 13.718}, "sites": [["Mg", "2c", 0.25, 0.25, 0.0894], ["Zr", "2c", 0.25, 0.25, 0.7254], ["Ti", "2c", 0.25, 0.25, 0.4299]], "relaxed_in": "r²SCAN", "starting_structure": "a calculated one from the Alexandria database"}, "ground_state": {"method": "r²SCAN", "program": "dft", "energy_above_hull_meV_per_atom": 31, "magnetic_order": "none"}, "notes_on_the_results": {"notes": ["At Mg and Zr, a coarser mesh of k-points may change the gradient by up to a quarter, or by 0.04 × 10²¹ V/m² where it is small."]}, "run_times": {"this_property": ["r²SCAN single point with electric field gradients (6 atoms, 3,136 k-points): 10 s on 16 vCPUs (AMD EPYC).", "r²SCAN single point with electric field gradients (6 atoms, 1,452 k-points): 17 s on 4 vCPUs (AMD EPYC).", "Together these used 3.8 vCPU-minutes."]}}